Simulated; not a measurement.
{"formula": "BaCuInSe3", "space_group": "Cmcm", "property": "phonon spectrum", "method": {"name": "harmonic phonons by finite displacements in r²SCAN+rVV10", "program": "The DFT code for the forces and phonopy 4.13 for the interpolation, with our own scripts for the force constants and sums", "known_error": "In our tests of r²SCAN on insulators without moments, the highest optical frequency at Γ, without any longitudinal shift, was typically 1.3% from the measured one (91 crystals) and the entropy at 298 K 1.2% (62), with nine in ten within about 6 and 4%, but one soft polar mode was 30% too low."}, "notes": ["The force constants are from frozen waves at 6 distinct wavevectors, on a superlattice that is at least 8 Å across. The softest waves were calculated again with more k-points.", "The band gap in r²SCAN+rVV10 is too small for Born charges, so the LO–TO splitting is left out near Γ, and the top of each band of modes may be too low. So may the highest frequency, and any gap between the bands may be too wide or not be real.", "On a superlattice under 10 Å across the displacements may be off by 5% or more, since it has few of the long waves on which they rest.", "The sums over the modes are given whether or not the crystal survives to each temperature, and leave out anharmonicity and thermal expansion.", "An instability between the calculated wavevectors could be missed, as could a weak one to a uniform strain.", "The Debye temperature is that of a Debye spectrum with the same mean frequency, and can lie far from the usual one, which rests on the sound waves.", "The dispersion's lines are in the reciprocal axes of the conventional cell, and run from Γ up to the wave that doubles the primitive cell. A point with * is interpolated, which is least sure for the lowest branches, and can make a real mode imaginary. On a superlattice under 10 Å across, a low mode with * can be off by half or more, as one was in our test of HfVGe. Without the LO–TO splitting, its longitudinal modes may be too low at ζ = 0, and any interpolated point is less sure.", "Wavevectors q are in the reciprocal axes of the conventional cell. After ≡ comes the shortest equivalent one.", "The remaining notes are on the crystal's structure and ground state.", "r²SCAN+rVV10 puts Cu's and Ag's filled d levels too high, so such a compound's gap is typically 0.6 to 1.1 eV too narrow, and can close."], "caution": "Some of these results are doubtful; see the notes after them.", "structure": {"cell": {"a": 4.119, "b": 13.464, "c": 10.62}, "sites": [["Ba", "4c", 0, 0.2519, 0.25], ["Cu", "4c", 0, 0.541, 0.25], ["In", "4a", 0, 0, 0], ["Se", "4c", 0, 0.9384, 0.25], ["Se", "8f", 0, 0.3663, 0.5507]], "relaxed_in": "r²SCAN+rVV10", "starting_structure": "a calculated one from the Open Quantum Materials Database"}, "values": {"has_imaginary_modes": false, "highest_frequency_cm-1": 193, "optical_frequencies_at_gamma_cm-1": [43, 45, 45, 45, 56, 64, 64, 74, 76, 79, 88, 91, 94, 98, 99, 110, 115, 123, 126, 126, 129, 141, 149, 158, 160, 163, 164, 165, 169, 170, 174, 179, 187], "frequencies_at_zone_boundary_cm-1": {"q = (0, 0, 1/2)": [26, 26, 27, 27, 47, 47, 52, 52, 65, 65, 81, 81, 83, 83, 93, 93, 97, 97, 106, 106, 126, 126, 138, 138, 150, 150, 161, 161, 164, 164, 168, 168, 183, 183, 184, 184], "q = (1, 0, 0) ≡ (0, 1, 0)": [29, 34, 35, 43, 49, 50, 50, 57, 65, 69, 73, 74, 76, 78, 82, 91, 91, 91, 95, 114, 129, 130, 132, 134, 140, 158, 158, 162, 164, 164, 166, 168, 171, 175, 190, 193], "q = (1, 0, 1/2) ≡ (0, 1, 1/2)": [39, 39, 40, 40, 52, 52, 53, 53, 64, 64, 74, 74, 83, 83, 88, 88, 88, 88, 100, 100, 132, 132, 133, 133, 147, 147, 159, 159, 165, 165, 168, 168, 175, 175, 191, 191], "q = (1/2, 1/2, 0)": [47, 50, 50, 53, 63, 66, 68, 69, 75, 80, 82, 86, 91, 98, 99, 106, 108, 108, 109, 119, 131, 140, 144, 146, 149, 150, 153, 154, 162, 167, 168, 174, 176, 177, 178, 183], "q = (1/2, 1/2, 1/2)": [52, 52, 54, 54, 66, 66, 71, 71, 79, 79, 83, 83, 90, 90, 100, 100, 109, 109, 119, 119, 125, 125, 144, 144, 153, 153, 157, 157, 163, 163, 170, 170, 177, 177, 181, 181]}, "dispersion_cm-1": {"(ζ, 0, 0)": {"ζ = 0": [0, 0, 0, 43, 45, 45, 45, 56, 64, 64, 74, 76, 79, 88, 91, 94, 98, 99, 110, 115, 123, 126, 126, 129, 141, 149, 158, 160, 163, 164, 165, 169, 170, 174, 179, 187], "ζ = 1/2*": [48, 50, 50, 54, 62, 68, 68, 71, 72, 74, 79, 90, 90, 98, 102, 105, 105, 110, 111, 123, 128, 140, 145, 146, 150, 151, 152, 154, 162, 165, 170, 174, 177, 177, 177, 183], "ζ = 1": [29, 34, 35, 43, 49, 50, 50, 57, 65, 69, 73, 74, 76, 78, 82, 91, 91, 91, 95, 114, 129, 130, 132, 134, 140, 158, 158, 162, 164, 164, 166, 168, 171, 175, 190, 193]}, "(0, ζ, 0)": {"ζ = 0": [0, 0, 0, 43, 45, 45, 45, 56, 64, 64, 74, 76, 79, 88, 91, 94, 98, 99, 110, 115, 123, 126, 126, 129, 141, 149, 158, 160, 163, 164, 165, 169, 170, 174, 179, 187], "ζ = 1/2*": [18, 25, 38, 41, 44, 47, 53, 54, 58, 70, 72, 72, 75, 87, 88, 90, 92, 100, 101, 119, 123, 130, 130, 131, 141, 154, 155, 161, 164, 164, 166, 166, 171, 177, 184, 190], "ζ = 1": [29, 34, 35, 43, 49, 50, 50, 57, 65, 69, 73, 74, 76, 78, 82, 91, 91, 91, 95, 114, 129, 130, 132, 134, 140, 158, 158, 162, 164, 164, 166, 168, 171, 175, 190, 193]}, "(0, 0, ζ)": {"ζ = 0": [0, 0, 0, 43, 45, 45, 45, 56, 64, 64, 74, 76, 79, 88, 91, 94, 98, 99, 110, 115, 123, 126, 126, 129, 141, 149, 158, 160, 163, 164, 165, 169, 170, 174, 179, 187], "ζ = 1/4*": [13, 15, 29, 37, 38, 46, 47, 60, 63, 71, 71, 76, 82, 87, 92, 95, 98, 101, 105, 109, 126, 126, 130, 143, 145, 150, 157, 160, 161, 164, 165, 167, 170, 180, 186, 188], "ζ = 1/2": [26, 26, 27, 27, 47, 47, 52, 52, 65, 65, 81, 81, 83, 83, 93, 93, 97, 97, 106, 106, 126, 126, 138, 138, 150, 150, 161, 161, 164, 164, 168, 168, 183, 183, 184, 184]}}, "density_of_states": {"bin_width_cm-1": 10, "percent_of_modes": [0, 0, 1, 3, 5, 7, 8, 8, 6, 7, 7, 4, 5, 3, 6, 8, 11, 8, 4, 0]}, "mean_frequency_cm-1": 113, "mean_frequency_by_element_cm-1": {"Ba": 81, "Cu": 110, "In": 102, "Se": 127}, "debye_temperature_of_the_mean_frequency_K": 216, "widest_gap_cm-1": 0, "zero_point_energy_meV_per_atom": 20.9, "vibrational_free_energy_meV_per_atom": {"50 K": 20, "100 K": 13, "200 K": -14, "298 K": -54, "600 K": -218, "1000 K": -496}, "vibrational_entropy_J_per_K_mol_atoms": {"50 K": 7.1, "100 K": 18.3, "200 K": 33.5, "298 K": 43.0, "600 K": 60.2, "1000 K": 72.9}, "isochoric_heat_capacity_J_per_K_mol_atoms": {"50 K": 11.9, "100 K": 19.8, "200 K": 23.4, "298 K": 24.2, "600 K": 24.8, "1000 K": 24.9}, "isochoric_specific_heat_at_298_K_J_per_g_K": 0.263, "mean_on_site_force_constant_N_per_m": {"Ba": 61, "Cu": 54, "In": 84, "Se": 84}, "rms_displacement_along_one_axis_at_298_K_Å": {"Ba": 0.116, "Cu": 0.131, "In": 0.113, "Se": 0.108}, "rms_displacement_along_one_axis_at_0_K_Å": {"Ba": 0.042, "Cu": 0.054, "In": 0.043, "Se": 0.045}, "rms_displacement_by_axis_at_298_K_Å": {"Ba": {"a": 0.096, "b": 0.113, "c": 0.135}, "Cu": {"a": 0.127, "b": 0.135, "c": 0.129}, "In": {"a": 0.105, "b": 0.125, "c": 0.109}, "Se": {"a": 0.109, "b": 0.11, "c": 0.104}}}, "ground_state": {"method": "r²SCAN+rVV10", "program": "dft", "energy_above_hull_meV_per_atom": 48, "magnetic_order": "none"}, "notes_on_the_results": {"notes": ["With so small a gap the electrons are smeared by 0.15 eV, as a metal's are, which can put some of them across it.", "The zone's boundary is listed only where a wave doubles the cell. The softest mode there has 41% of its kinetic energy on Se, 28% on Ba and 21% on In, and moves the atoms mostly along b.", "The spectrum has no gap wider than 6 cm⁻¹."]}, "run_times": {"this_property": ["r²SCAN+rVV10 single point, 62 runs: from 13 s (12 atoms, 192 k-points) to 2.8 min (24 atoms, 320 k-points) on 16 vCPUs, summing to 58 min.", "phonopy, phonon spectrum and thermal properties from given force constants (12 atoms): 2 s on 4 vCPUs (AMD EPYC).", "phonopy, phonon density of states from given force constants (12 atoms): 1 s on 4 vCPUs (AMD EPYC).", "phonopy, phonon dispersion from given force constants (12 atoms): 2 s on 4 vCPUs (AMD EPYC).", "Together these used 16 vCPU-hours."]}}